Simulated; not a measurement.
{"formula": "Sr2Ta2O7", "space_group": "Cmc2_1", "property": "Seebeck coefficient against doping and temperature", "of": {"carriers": "holes"}, "method": {"name": "Boltzmann equation at a constant relaxation time, on r²SCAN's bands with spin–orbit coupling", "program": "The DFT code and BoltzTraP2 26.3.1", "known_error": "In our only tests with gaps over 1 eV in r²SCAN, on three oxides and TiCoSb, whose gaps reach 2.2 eV, it fell short of all 14 measured coefficients, typically by a third. Our checks add no k-points between the lines that a note describes, so a value can occasionally be off by several times what they show, above all where many bands cross near an edge, as in a supercell."}, "notes": ["Each mass is that of one parabolic band with as many holes and the same conductivity or Seebeck coefficient.", "The values without an axis are for grains of all orientations side by side.", "While one sign of carrier conducts, the coefficient depends on how the relaxation time changes with energy, and not on its length. The second set of values has scattering in proportion to the density of states, which in doped crystals missed measurements by more, nearly always falling short, and sometimes had the wrong sign.", "Doping only moves the Fermi level in the static crystal's bands, which is crude at 10²¹ per cm³. Phonon drag and polarons are left out, and whether the crystal can be so doped or so heated isn't calculated.", "The remaining notes are on the crystal's structure and ground state.", "In a wide-gap oxide of Ti, V, Nb, Ta, Mo or W, the gap in r²SCAN is typically 0 to 15% below the measured edge of absorption, by our tests."], "caution": "Some of these results are doubtful; see the notes after them.", "values": {"net_doping_per_cm3": [1e+18, 1e+19, 1e+20, 1e+21], "seebeck_coefficient_microvolt_per_K": {"300 K": [698, 500, 302, 118], "600 K": [778, 579, 382, 191], "900 K": [823, 625, 427, 232]}, "seebeck_coefficient_with_scattering_by_density_of_states_microvolt_per_K": {"300 K": [666, 468, 273, 95], "600 K": [748, 550, 352, 164], "900 K": [794, 595, 398, 204]}, "seebeck_coefficient_by_axis_microvolt_per_K": {"a": {"300 K": [908, 709, 509, 278], "600 K": [905, 706, 506, 291], "900 K": [905, 706, 507, 301]}, "b": {"300 K": [654, 455, 256, 54], "600 K": [718, 519, 321, 131], "900 K": [776, 578, 381, 194]}, "c": {"300 K": [703, 504, 306, 114], "600 K": [764, 565, 367, 171], "900 K": [800, 601, 403, 206]}}, "conductivity_over_relaxation_time_1e18_per_ohm_m_s": {"300 K": [0.0097, 0.096, 0.95, 8.2], "600 K": [0.0079, 0.079, 0.79, 7.4], "900 K": [0.0071, 0.071, 0.7, 6.8]}, "conductivity_over_relaxation_time_by_axis_1e18_per_ohm_m_s": {"a": {"300 K": [0.0011, 0.011, 0.12, 2.3], "600 K": [0.0037, 0.037, 0.38, 4.7], "900 K": [0.0054, 0.054, 0.54, 6.0]}, "b": {"300 K": [0.0077, 0.076, 0.73, 4.5], "600 K": [0.004, 0.04, 0.39, 2.9], "900 K": [0.0028, 0.028, 0.27, 2.3]}, "c": {"300 K": [0.02, 0.2, 2.0, 18], "600 K": [0.016, 0.16, 1.6, 14], "900 K": [0.013, 0.13, 1.3, 12]}}, "fermi_level_below_the_valence_band_top_eV": {"300 K": [-0.15, -0.09, -0.03, 0.05], "600 K": [-0.36, -0.24, -0.12, 0.02], "900 K": [-0.58, -0.4, -0.22, -0.03]}, "conductivity_mass_in_electron_masses": {"300 K": [2.9, 2.9, 3.0, 3.4], "600 K": [3.6, 3.6, 3.6, 3.8], "900 K": [4.0, 4.0, 4.0, 4.2]}, "seebeck_mass_in_electron_masses": {"300 K": [4.9, 4.9, 4.8, 4.4], "600 K": [4.5, 4.5, 4.5, 4.4], "900 K": [4.3, 4.3, 4.3, 4.2]}, "highest_power_factor_over_relaxation_time_1e10_W_per_m_K2_s": {"300 K": 13, "600 K": 27, "900 K": 37}, "doping_at_that_power_factor_per_cm3": {"300 K": 5e+20, "600 K": 1e+21, "900 K": 1e+21}, "seebeck_coefficient_at_that_power_factor_microvolt_per_K": {"300 K": 172, "600 K": 191, "900 K": 232}, "gap_of_these_bands_eV": 3.46}, "structure": {"cell": {"a": 3.959, "b": 27.291, "c": 5.7}, "sites": [["Sr", "4a", 0, 0.0533, 0], ["Sr", "4a", 0, 0.2133, 0.4835], ["Ta", "4a", 0, 0.3402, 0.4918], ["Ta", "4a", 0, 0.4449, 0.9975], ["O", "4a", 0, 0.0471, 0.501], ["O", "4a", 0, 0.1494, 0.9979], ["O", "4a", 0, 0.292, 0.7231], ["O", "4a", 0, 0.2954, 0.2468], ["O", "4a", 0, 0.3985, 0.7515], ["O", "4a", 0, 0.403, 0.267], ["O", "4a", 0, 0.4978, 0.7411]], "relaxed_in": "r²SCAN", "starting_structure": "a calculated one from the Materials Project"}, "ground_state": {"method": "r²SCAN", "program": "dft", "energy_above_hull_meV_per_atom": 0, "magnetic_order": "none"}, "notes_on_the_results": {"notes": ["The bands have a gap of 3.46 eV, against a gap of 3.50 eV without spin–orbit coupling.", "The sums count the calculated bands' states within 1.2 eV of the band edges, with BoltzTraP2's limit on the Fermi function's argument (fd._FD_XMAX) set to 60. For the second set, our script finds the mean squared velocity at each energy in bins of 0.005 meV, on up to eight randomly shifted k-meshes.", "BoltzTraP2 interpolated the bands from 548 k-points that symmetry leaves distinct, and misses further points near the edges by about 1 meV. The crystal's lattice planes lie up to 13.6 Å apart, so each k-point near a band edge was put on a line of 16 across the zone, at right angles to those planes. As a check, the sums were repeated with lines of half as many, and with a Fourier series that is smoother from one line to the next, each time with other random shifts. That changes the given tables of Seebeck coefficients and conductivities by 2% or less, with a coefficient's size taken as at least 86 μV/K and at most 500.", "The highest power factor is sought among the dopings of 10¹⁷ to 10²¹ per cm³ that give the coefficient the carriers' own sign, and leave the Fermi level within 0.5 eV of the gap. At 600 and 900 K it is still rising at one of those limits."]}, "run_times": {"this_property": ["r²SCAN+SOC single point with band energies, 5 runs (22 atoms, 40 k-points): from 85 s (bands at 13 k-points) to 11 min (bands at 215 k-points) on 16 vCPUs, summing to 27 min.", "BoltzTraP2, band interpolation and Boltzmann transport, 3 runs (22 atoms, 38 bands): from 42 s to 62 s (both of those: 548 irreducible k-points) on 4 vCPUs (AMD EPYC), summing to 2.5 min.", "Together these used 7.4 vCPU-hours."]}}